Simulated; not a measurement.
{"fragment": "CoH", "formula": "CoH", "face": "CoAl(110)", "about": "Part of a network of reactions for the thermal atomic layer deposition of CoAl on itself. The slab was cut from the crystal at rev-vdW-DF2's lattice (a = 2.839 Å), and is 6.2 Å thick, with its lowest 50% of atoms held and Al and Co outermost. It's the face that NiAl and RhAl have lowest in rev-vdW-DF2, and its surface energy is 5% above that of CoAl's own lowest, (210), at the middle of the film's range of chemical potentials. In rev-vdW-DF2's tests of this slab with Cl, CO and an adatom, a finer k-mesh than the energies' moved an energy of adsorption by up to 0.02 eV (0.8%), a wider cell (where the site was the same) by 0.006 eV (0.3%), and more held layers by 0.04 eV (1.9%), where the percentages are of those energies' mean size. The clean slab has no moment in rev-vdW-DF2, but r²SCAN+rVV10 has a magnetic state that is 41 meV an atom lower, which isn't used.", "method": "Plane-wave PAW DFT. rev-vdW-DF2 made the structures and vibrations, from starts that learned potentials proposed, and r²SCAN+rVV10, optB88-vdW and RPBE are single points on those structures. optB88-vdW is close kin to rev-vdW-DF2, so their agreement shows little, and RPBE has no dispersion, so it binds large fragments too weakly. A star marks what is adsorbed. Each fragment is alone in its cell on a clean face, where a film that grows is crowded and rough. Energies are electronic, with no zero-point energy unless they say so. The slab is Al32Co32, with its lowest 32 atoms held, in a cell of 0.91 nm² by 20 Å, with a dipole correction. Its k-mesh is 2×2 shifted for structures and 3×3 shifted for energies, which are extrapolated from a Gaussian smearing of 0.2 eV. Each energy had a search for lower electronic states. rev-vdW-DF2's also tested for a magnet, and the other methods have spin only where it found one. Free molecules and solids were relaxed in rev-vdW-DF2 too, in cells and meshes of their own, and each method has one cutoff for them and the slab. Atoms count as bonded within 1.22 times the sum of their covalent radii plus 0.1 Å, and hollows of different stacking aren't told apart. Wavenumbers are with the slab held still, so by the reduced mass the stretch of a bond to one of its atoms is too low, by up to about half where that atom is much the lighter.", "search": "The learned potential PET-MAD relaxed 32 starts, which were made by docking it at random sites. It then tried 16 changes to the lowest. Another learned potential relaxed 48 more starts. DFT relaxed 4 of the proposed structures.", "known_errors": ["Against 9 binding energies of H, O and small molecules on Ru, Rh and Ir, derived from measurements, the mean absolute error was 0.33 eV (29% of the mean size) in rev-vdW-DF2, 0.49 (43%) in r²SCAN+rVV10, 0.33 (29%) in optB88-vdW and 0.29 (25%) in RPBE. In rev-vdW-DF2, all of them were too strong. RPBE's error is mostly that of NH₃ and two alkanes, which it binds too weakly or not at all. In rev-vdW-DF2, 7 differences between them of over 0.2 eV (0.61 on average) were 25% off, and 100% had the right sign. So rev-vdW-DF2 missed our pass mark (0.2 eV and 25%, with differences under 50% off and 85% right in sign). Trends between faces are barely tested. No measured case had a halogen, a precursor or a large ligand, or was on Mo or a compound.", "In all 26 whole reactions that were checked against tabulated enthalpies (of metal halides, carbonyls and RuO₄), all four methods put the way from the gaseous precursor to the film too far uphill, by a mean 1.6 to 1.9 eV a molecule (47% to 57% of the mean size). Their spread doesn't show this error, and how it's shared among the steps is unknown.", "A random 75 early fragments were searched again, about three times as hard and from another seed. In rev-vdW-DF2 that found a state over 0.1 eV lower (3% of a mean formation energy) in 6 of them, by at most 0.8 eV. The larger ones among them had had about 50 to 65 starts on PET-MAD, where later ones have 112."], "first_starts_that_became_something_else_on_PET-MAD": {"Co* + H*": 1}, "formation_energy_eV": {"reaction": "Co(solid) + 0.5 H2(g) → CoH*", "rev-vdW-DF2": 0.62, "optB88-vdW": 0.61, "RPBE": 0.55, "range": "0.07 eV, 12% of their mean size (0.01 eV without RPBE)", "signs": "agree"}, "in_rev-vdW-DF2": {"bonded": "Co to 2 Al and 2 Co; H to 1 Co", "bonds_to_the_slab_Å": {"Co1–Co(s)": [2.2, 2.25], "Co1–Al(s)": [2.5, 2.5], "H2–Co(s)": [1.57]}, "own_bonds_Å": {"Co1–H2": 1.82}, "bader_charge_e": -0.64, "bader_charges_e": {"Co1": -0.38, "H2": -0.26}, "work_function_eV": {"clean": 5.0, "with_it": 4.68}, "d_band_centre_of_the_bonded_atoms_when_clean_eV": -0.72, "moment_of_the_cell_μB": 3.34, "largest_move_of_a_slab_atom_Å": 0.19, "wavenumbers_cm-1": "116 175 201 302 662 1590", "poses_and_their_eV_above_it_on_the_structures_mesh": [["Co to 2 Al and 2 Co; H to 1 Co", 0.0], ["Co to 2 Al and 2 Co; H to 1 Co", 0.45]], "structure_Å": "Co1 0.00 0.00 1.42; H2 -1.05 -1.48 1.46; Al(s) 1.63 -1.22 -0.02; Al(s) -1.70 1.13 -0.02; Co(s) -0.96 -1.35 -0.10; Co(s) 0.88 1.24 -0.16"}, "doubts": ["Some of these results are doubtful; see the notes after them."], "notes_on_the_results": {"doubts": ["It has a moment, but r²SCAN+rVV10 would make the whole slab a magnet. So that method ran without spin, and its energy includes rev-vdW-DF2's change with spin, of -0.49 eV.", "It has a moment in RPBE that differs from rev-vdW-DF2's by over 2 μB, so that energy may include the slab's own magnetism.", "The solid metal has r²SCAN+rVV10's own change with spin, which is larger than rev-vdW-DF2's. So no energy against it is given in that method where the surface takes rev-vdW-DF2's."]}, "run_times": ["a search for a fragment's poses with the learned potential PET-MAD (66 atoms): 133 s on 16 vCPUs (Intel Xeon).", "relaxations with a learned potential, and not DFT (66 atoms): 5 s on one shared H100.", "rev-vdW-DF2 relaxation of a slab, 5 runs (64 to 66 atoms): 17 to 369 s each on 16 vCPUs (AMD EPYC, Intel Xeon).", "rev-vdW-DF2 single point on a slab, with a search for lower electronic states, 4 runs (64 to 66 atoms): 13 to 460 s each on 16 vCPUs (AMD EPYC, Intel Xeon).", "r²SCAN+rVV10 single point on a slab, with a search for lower electronic states, 2 runs (64 to 66 atoms): 79 to 152 s each on 16 vCPUs (AMD EPYC, Intel Xeon).", "optB88-vdW single point on a slab, with a search for lower electronic states, 2 runs (64 to 66 atoms): 28 to 561 s each on 16 vCPUs (AMD EPYC, Intel Xeon).", "RPBE single point on a slab, with a search for lower electronic states, 2 runs (64 to 66 atoms): 27 to 1,458 s each on 16 vCPUs (AMD EPYC, Intel Xeon).", "rev-vdW-DF2 force constants of an adsorbate by finite differences in the DFT code (66 atoms): 377 s on 16 vCPUs (Intel Xeon)."]}